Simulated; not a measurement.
{"material": "amorphous SiO₂/largely crystalline HfO₂ with an oxide layer of 50% Po and 50% Th", "family": "dipole layers between amorphous silica and largely crystalline hafnia", "design": {"dopant": "Th", "codopant": "Po", "share": 50}, "added_cations_1e14_per_cm2": {"Po": 3.63, "Th": 3.63}, "method": "Learned potentials made this structure. NEP89 quenched the two films, and PET-MAD relaxed them, and then, with every mass set to 25 u, melted the middle of the stack at 5000 K, held it at 3200 K for 4.5 ps, cooled it to 1400 K in 9 ps and then to 100 K, and relaxed it. r²SCAN at 500 eV (PAW, Γ point, dipole correction) then relaxed it for up to 12 steps, towards 0.12 eV/Å. Atoms tagged 0 stayed where the potentials put them, and those tagged 2 moved as one body. The undoped stacks' and crystalline oxides' values were calculated beforehand in the DFT code, with the same PAW files. A threshold shift is the vacuum step of a blank, which is the same stack with a layer of HfO₂, less this stack's.", "check_against_measurements": "This method missed its check: for six elements, differences between mean shifts were 0.32 V off, where 0.25 was allowed and predicting no change gives 0.44. That supports a large change's direction, and not its size. The other quantities are unchecked. No measured shift was compared for Po. No measured shift was compared for Th.", "limits": "There is no silicon channel, gate metal or fixed charge, and the layer was put at the interface by hand. The potentials have no explicit long-range electrostatics. PET-MAD's energies favour large dipoles more than r²SCAN's do, so it probably exaggerates differences between layers. The slab's free faces can set its gap. The melt's height is fixed by an assumed volume for each oxide, which the added thickness mostly repeats.", "note": "This is one small glass. Its step scatters from glass to glass by 0.6 to 1.2 V, depending on the layer, so only the mean of many is a prediction. A state's shares are as the DFT code divides it among the atoms, and another division would give other shares.", "zero_of_the_shifts": "The blank only adds HfO₂ to HfO₂, which should shift nothing, yet its vacuum step lies 0.26 ± 0.05 V from that of the stack with no layer, for an unknown cause. So the zero of these shifts is unsure by about that much, and those from the blank were mostly more negative than the measured ones.", "threshold_shift_of_all_cells_V": {"mean": -0.834, "standard_error": 0.07, "cells": 127, "mean_from_the_stack_with_no_layer": -0.569}, "r2SCAN": {"vacuum_step_hafnia_less_silica_eV": -0.376, "slab_gap_eV": 3.031, "highest_filled_state_shares": {"O": 0.95, "Si": 0.0, "Hf": 0.05, "Po": 0.0, "Th": 0.0}, "lowest_empty_state_shares": {"O": 0.46, "Si": 0.0, "Hf": 0.12, "Po": 0.42, "Th": 0.0}, "threshold_shift_V": -0.54, "largest_force_left_eV_per_angstrom": 0.071, "dopants": {"Po": {"effective_coordination_number": 4.01, "oxygen_bond_angstrom": 2.115, "share_of_its_oxygens_on_Si": 0.12, "share_of_its_oxygens_on_Hf": 0.62}, "Th": {"effective_coordination_number": 6.02, "oxygen_bond_angstrom": 2.349, "share_of_its_oxygens_on_Si": 0.35, "share_of_its_oxygens_on_Hf": 0.45}}, "Si_O_Si_bridges": 43, "oxygens_on_one_Si": 10, "O_O_bonds": 0}, "structure_from_the_learned_potentials": {"cell_angstrom": [10.5, 10.5, 30.0], "elements": "O O O O O O O O O O Si O O Si O Si O Si Si Si O O Si O Si Si O O O O O O O O O Si Si Si Si O O O O Si Si Si Si O O O O O O Si O Si Si Si O Si Si O O O Si O O O O O O O O O Hf O O Hf O O O O Hf Hf O Hf Hf O O O O O O O Hf Hf Hf O O O Hf O O O O Hf O O O O O Hf Hf O O O O Hf O O O Hf Hf O O Hf Hf O O O Hf O Hf O O Hf Hf O Hf O Hf O O O O O O Po O Po O Th Th O O O O O Po O O Th O O O O Th Po", "tags": "111111010110011001101100110001111110100000001100101011010100010101000000212212122222111121121111122112211112221212222211212122112222211111212211111111111111111111111111", "positions_angstrom": [[10.289, 4.182, 13.631], [2.791, 9.899, 12.713], [7.788, 1.642, 19.333], [0.968, 0.484, 10.396], [9.717, 4.974, 11.225], [9.184, 9.749, 10.927], [4.453, 9.65, 6.963], [0.147, 8.04, 12.372], [8.537, 1.467, 6.514], [9.707, 4.52, 16.627], [3.191, 0.934, 12.489], [7.376, 3.233, 5.201], [0.946, 4.693, 7.203], [3.245, 5.421, 11.898], [5.954, 0.321, 10.921], [6.876, 3.673, 9.124], [5.668, 2.308, 6.726], [6.204, 1.046, 12.385], [1.524, 2.006, 10.456], [7.638, 4.477, 6.242], [7.44, 4.795, 10.132], [7.004, 2.12, 9.54], [7.037, 1.801, 5.986], [3.736, 7.984, 9.022], [9.188, 8.312, 11.742], [10.203, 10.22, 9.757], [4.227, 7.091, 6.615], [0.634, 2.072, 6.794], [2.06, 8.692, 7.096], [8.344, 4.507, 19.028], [0.613, 2.826, 11.526], [3.713, 5.735, 10.361], [5.571, 8.478, 13.531], [8.596, 7.212, 10.695], [8.931, 9.782, 18.034], [10.15, 5.696, 7.226], [0.357, 4.316, 12.103], [1.544, 3.213, 7.532], [5.978, 0.838, 9.373], [6.539, 0.26, 5.609], [0.088, 8.867, 8.928], [5.784, 6.479, 8.591], [7.687, 3.846, 7.74], [4.573, 2.698, 7.852], [7.048, 9.066, 13.889], [4.701, 6.889, 9.759], [0.469, 8.68, 7.346], [9.09, 5.178, 6.101], [5.493, 7.456, 11.062], [5.279, 3.87, 8.766], [8.16, 8.3, 13.002], [10.352, 9.984, 6.571], [3.627, 6.796, 12.792], [5.266, 7.147, 12.659], [9.738, 0.863, 8.701], [2.195, 2.178, 14.966], [5.798, 6.813, 6.984], [8.795, 5.71, 10.161], [4.536, 1.378, 8.808], [9.944, 0.983, 7.1], [3.575, 8.362, 7.433], [7.39, 8.897, 15.454], [6.461, 5.6, 6.155], [8.807, 1.596, 16.147], [6.073, 9.755, 6.826], [2.998, 1.692, 11.056], [9.519, 5.755, 8.72], [6.605, 8.215, 6.674], [3.15, 3.108, 7.191], [6.627, 10.364, 8.241], [1.504, 2.949, 9.12], [10.481, 7.232, 6.829], [4.613, 1.369, 22.982], [0.577, 7.564, 20.061], [1.111, 8.09, 24.371], [1.108, 9.344, 22.788], [5.622, 2.921, 18.431], [6.36, 5.505, 23.271], [2.948, 8.558, 19.618], [1.113, 6.618, 22.984], [6.359, 4.13, 24.741], [8.107, 9.346, 22.788], [9.861, 5.507, 23.271], [4.613, 2.838, 24.373], [6.488, 9.448, 18.895], [1.613, 2.007, 20.034], [8.186, 10.246, 19.956], [2.873, 5.331, 21.134], [8.11, 6.621, 22.981], [4.97, 8.142, 16.987], [2.495, 0.418, 21.136], [1.114, 4.092, 22.791], [10.284, 2.602, 20.517], [2.744, 1.073, 16.024], [4.089, 2.37, 17.107], [1.176, 9.461, 20.648], [4.862, 6.136, 17.461], [2.863, 1.691, 24.799], [2.86, 4.132, 24.75], [0.622, 2.356, 15.403], [8.488, 3.471, 20.743], [9.856, 1.692, 24.798], [2.863, 6.942, 24.799], [6.41, 5.563, 21.126], [2.791, 6.647, 17.601], [7.457, 8.497, 17.385], [6.085, 5.899, 13.24], [6.36, 9.382, 24.746], [8.111, 1.374, 22.973], [4.611, 6.62, 22.98], [7.899, 3.765, 14.823], [9.858, 0.256, 23.272], [9.484, 6.266, 19.412], [6.36, 6.939, 24.798], [9.861, 6.942, 24.797], [4.617, 9.345, 22.786], [4.608, 4.093, 22.79], [2.86, 0.256, 23.271], [1.673, 2.702, 18.058], [6.486, 0.173, 21.107], [1.11, 1.368, 22.988], [5.536, 1.478, 19.907], [4.612, 8.09, 24.371], [0.849, 5.338, 18.866], [2.861, 9.383, 24.74], [8.111, 2.84, 24.367], [3.531, 9.26, 17.806], [3.656, 4.335, 17.726], [8.111, 4.098, 22.785], [6.365, 1.689, 24.796], [8.11, 8.09, 24.372], [9.859, 4.133, 24.742], [6.363, 0.253, 23.27], [4.518, 6.129, 19.511], [8.992, 7.072, 17.264], [2.356, 6.576, 19.62], [4.663, 4.338, 20.712], [5.64, 2.33, 15.894], [1.111, 2.842, 24.375], [6.022, 5.049, 16.271], [2.862, 5.504, 23.276], [9.856, 9.383, 24.744], [9.555, 5.291, 21.104], [1.126, 0.271, 19.028], [1.982, 9.167, 16.652], [1.648, 5.273, 12.029], [9.891, 10.33, 21.049], [9.284, 6.056, 15.404], [3.988, 4.163, 12.516], [1.63, 4.629, 17.081], [0.671, 6.686, 15.211], [7.495, 3.251, 17.192], [1.579, 8.526, 14.001], [4.704, 1.253, 13.016], [3.153, 3.441, 15.344], [8.292, 7.871, 20.076], [6.879, 2.494, 12.572], [0.184, 9.964, 14.784], [6.212, 7.506, 20.332], [6.64, 6.784, 18.431], [7.07, 0.108, 13.396], [0.312, 0.292, 16.823], [2.197, 1.801, 13.436], [3.676, 2.631, 20.257], [6.296, 3.026, 20.95], [4.241, 0.634, 18.299], [5.576, 3.851, 14.024], [9.251, 2.353, 14.217]]}, "structure_after_r2SCAN": {"cell_angstrom": [10.5, 10.5, 30.0], "elements": "O O O O O O O O O O Si O O Si O Si O Si Si Si O O Si O Si Si O O O O O O O O O Si Si Si Si O O O O Si Si Si Si O O O O O O Si O Si Si Si O Si Si O O O Si O O O O O O O O O Hf O O Hf O O O O Hf Hf O Hf Hf O O O O O O O Hf Hf Hf O O O Hf O O O O Hf O O O O O Hf Hf O O O O Hf O O O Hf Hf O O Hf Hf O O O Hf O Hf O O Hf Hf O Hf O Hf O O O O O O Po O Po O Th Th O O O O O Po O O Th O O O O Th Po", "tags": "111111010110011001101100110001111110100000001100101011010100010101000000212212122222111121121111122112211112221212222211212122112222211111212211111111111111111111111111", "positions_angstrom": [[10.377, 4.217, 13.616], [2.922, 9.769, 12.514], [7.858, 1.739, 19.153], [0.946, 0.506, 10.424], [9.728, 4.976, 11.222], [9.159, 9.756, 10.895], [4.453, 9.65, 6.963], [0.162, 8.009, 12.241], [8.537, 1.467, 6.514], [9.744, 4.542, 16.43], [3.26, 0.823, 12.407], [7.376, 3.233, 5.201], [0.946, 4.693, 7.203], [3.276, 5.435, 11.881], [5.964, 0.277, 10.894], [6.876, 3.673, 9.124], [5.668, 2.308, 6.726], [6.234, 1.034, 12.33], [1.552, 2.012, 10.461], [7.638, 4.477, 6.242], [7.445, 4.786, 10.135], [7.004, 2.117, 9.532], [7.037, 1.801, 5.986], [3.736, 7.984, 9.022], [9.192, 8.303, 11.673], [10.206, 10.225, 9.752], [4.227, 7.091, 6.615], [0.634, 2.072, 6.794], [2.06, 8.692, 7.096], [8.401, 4.621, 18.833], [0.692, 2.861, 11.551], [3.757, 5.745, 10.354], [5.623, 8.489, 13.51], [8.564, 7.209, 10.65], [9.09, 9.852, 17.928], [10.15, 5.696, 7.226], [0.41, 4.366, 12.081], [1.544, 3.213, 7.532], [5.978, 0.838, 9.373], [6.539, 0.26, 5.609], [0.088, 8.867, 8.928], [5.784, 6.479, 8.591], [7.687, 3.846, 7.74], [4.573, 2.698, 7.852], [7.104, 9.088, 13.816], [4.715, 6.913, 9.751], [0.469, 8.68, 7.346], [9.09, 5.178, 6.101], [5.5, 7.532, 11.027], [5.279, 3.87, 8.766], [8.197, 8.28, 12.956], [10.352, 9.984, 6.571], [3.683, 6.79, 12.791], [5.307, 7.179, 12.61], [9.738, 0.863, 8.701], [2.314, 2.06, 14.925], [5.798, 6.813, 6.984], [8.795, 5.703, 10.155], [4.536, 1.378, 8.808], [9.944, 0.983, 7.1], [3.575, 8.362, 7.433], [7.475, 8.94, 15.367], [6.461, 5.6, 6.155], [8.863, 1.668, 16.004], [6.073, 9.755, 6.826], [3.032, 1.672, 11.03], [9.519, 5.755, 8.72], [6.605, 8.215, 6.674], [3.15, 3.108, 7.191], [6.627, 10.364, 8.241], [1.504, 2.949, 9.12], [10.481, 7.232, 6.829], [4.747, 1.502, 22.704], [0.657, 7.671, 19.803], [1.245, 8.223, 24.093], [1.242, 9.477, 22.51], [5.66, 3.21, 18.388], [6.493, 5.638, 22.993], [2.999, 8.676, 19.239], [1.247, 6.751, 22.706], [6.493, 4.263, 24.463], [8.241, 9.479, 22.51], [9.994, 5.64, 22.993], [4.746, 2.971, 24.095], [6.605, 9.572, 18.662], [1.746, 2.105, 19.799], [8.264, 10.339, 19.825], [3.012, 5.5, 20.845], [8.244, 6.754, 22.703], [4.774, 8.357, 16.752], [2.641, 0.502, 20.864], [1.248, 4.225, 22.513], [10.404, 2.706, 20.23], [2.925, 1.007, 16.029], [4.168, 2.537, 17.055], [1.313, 9.556, 20.379], [4.863, 6.338, 17.131], [2.996, 1.824, 24.521], [2.994, 4.264, 24.472], [0.743, 2.311, 15.327], [8.602, 3.558, 20.529], [9.99, 1.825, 24.52], [2.996, 7.075, 24.521], [6.488, 5.747, 20.823], [2.725, 6.668, 17.255], [7.652, 8.578, 17.277], [6.153, 5.92, 13.111], [6.494, 9.515, 24.469], [8.245, 1.506, 22.695], [4.744, 6.753, 22.702], [7.965, 3.772, 14.633], [9.992, 0.389, 22.994], [9.584, 6.353, 19.2], [6.493, 7.072, 24.52], [9.994, 7.074, 24.519], [4.75, 9.478, 22.508], [4.742, 4.226, 22.512], [2.994, 0.389, 22.993], [1.918, 2.834, 17.882], [6.55, 0.234, 20.885], [1.243, 1.501, 22.71], [5.603, 1.622, 19.8], [4.746, 8.223, 24.093], [0.904, 5.407, 18.611], [2.995, 9.516, 24.462], [8.244, 2.973, 24.089], [3.452, 9.605, 17.473], [3.745, 4.517, 17.452], [8.244, 4.231, 22.507], [6.499, 1.822, 24.518], [8.244, 8.223, 24.094], [9.993, 4.266, 24.465], [6.497, 0.386, 22.993], [4.563, 6.314, 19.177], [9.13, 7.107, 17.077], [2.416, 6.682, 19.304], [4.794, 4.487, 20.399], [5.755, 2.442, 15.858], [1.244, 2.974, 24.098], [6.083, 5.194, 16.033], [2.995, 5.636, 22.998], [9.989, 9.516, 24.466], [9.686, 5.375, 20.864], [1.339, 0.343, 18.718], [1.895, 9.173, 16.311], [1.672, 5.349, 11.975], [10.048, 10.468, 20.762], [9.306, 6.058, 15.234], [3.969, 4.145, 12.482], [1.708, 4.724, 16.835], [0.676, 6.677, 15.016], [7.556, 3.356, 17.062], [1.561, 8.564, 13.886], [4.743, 1.2, 12.988], [3.237, 3.362, 15.202], [8.319, 7.957, 19.779], [6.883, 2.491, 12.448], [0.094, 10.029, 14.554], [6.214, 7.655, 20.026], [6.636, 6.946, 18.112], [7.144, 0.125, 13.326], [0.264, 0.26, 16.626], [2.23, 1.544, 13.436], [3.746, 2.782, 20.109], [6.421, 3.151, 20.806], [4.389, 0.825, 18.219], [5.664, 3.865, 13.906], [9.358, 2.378, 14.132]]}, "run_times": ["melt and quench of 2 cells with the learned potential PET-MAD, 64 runs (168 atoms): 4,283 to 6,099 s each on 4 vCPUs (AMD EPYC).", "r²SCAN relaxation, 128 runs (168 atoms): 510 to 3,477 s each on 16 vCPUs (AMD EPYC, Intel Xeon).", "HSE06 single point, 4 runs (168 atoms): 760 to 1,526 s each on 16 vCPUs (AMD EPYC, Intel Xeon)."]}